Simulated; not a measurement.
{"formula": "Sc3CuAl", "space_group": "Cmcm", "property": "relaxed structure and formation energy", "method": {"name": "r²SCAN", "program": "dft", "known_error": "On alloys and other crystals with few anions or none in our tests, it missed measured formation enthalpies by 0.05 eV per atom and volumes by 1.5% on average. Its competing phases and elements may have used any of our builds. Put on one zero, their energies agreed within 0.13 meV per atom in nine of ten, but about one magnetic run in fifty ended in another state."}, "notes": ["A learned potential took the relaxation's first steps, and DFT finished it. No distortion of lower symmetry was looked for, except any that an order of spins or orbitals brings, so the crystal may be unstable against one.", "The hull is built from a list of measured and predicted phases of these elements, in the same method. Most of those were relaxed by a learned potential and then loosely by DFT, which in a few left the potential's cell as it was.", "In our tests the cohesive energies of 22 transition metals missed by 0.4 eV per atom on average, and a compound carries its elements' errors in proportion.", "The states at the Fermi level are averaged over about 0.1 eV.", "A label such as Sc1 counts that element's sites, in the structure's order.", "The formation energy is relative to hcp Sc (ferromagnetic in r²SCAN, unlike the real metal; the moments lower that metal by about 40 meV per Sc atom), fcc Cu and fcc Al.", "Our list of phases has no other structure of this formula, so none was compared.", "r²SCAN can give a metal moments that are too large, or that the real one lacks, and can choose the wrong order."], "caution": "Some of these results are doubtful; see the notes after them.", "structure": {"cell": {"a": 4.723, "b": 17.792, "c": 4.718}, "sites": [["Sc", "4c", 0, 0.061, 0.25], ["Sc", "4c", 0, 0.2493, 0.25], ["Sc", "4c", 0, 0.4361, 0.25], ["Cu", "4c", 0, 0.6583, 0.25], ["Al", "4c", 0, 0.8443, 0.25]], "relaxed_in": "r²SCAN", "before_relaxation": {"source": "a calculated one from the Alexandria database", "space_group": "Cmcm", "cell": {"a": 4.633, "b": 18.67, "c": 4.628}, "sites": [["Sc", "4c", 0, 0.0636, 0.25], ["Sc", "4c", 0, 0.2495, 0.25], ["Sc", "4c", 0, 0.4336, 0.25], ["Cu", "4c", 0, 0.6643, 0.25], ["Al", "4c", 0, 0.8419, 0.25]]}}, "values": {"formation_energy_eV_per_atom": -0.26, "energy_above_hull_meV_per_atom": 74, "cohesive_energy_eV_per_atom": 4.17, "band_gap_eV": 0.0, "states_at_fermi_level_per_eV_per_atom": 0.68, "unenhanced_sommerfeld_coefficient_mJ_per_K2_per_mol_of_atoms": 1.6, "density_g_per_cm3": 3.78, "volume_Å3_per_atom": 19.82, "magnetic_order": "ferromagnetic", "kind_of_order_is_decided_in_this_method": false, "net_moment_μB_per_formula_unit": 1.49, "dimensions_of_bonding": 3, "is_polar": false, "nearest_neighbours_Å": {"Sc–Cu": 2.86, "Sc–Al": 2.87}, "neighbours": {"Sc1": "2 Al at 2.90 Å, 2 Cu at 2.93 Å and 9 Sc at 3.20 to 3.35 Å", "Sc2": "4 Cu (2 at 2.86 and 2 at 2.87 Å), 4 Al (2 at 2.89 and 2 at 2.90 Å) and 6 Sc (1 at 3.32, 4 at 3.34 and 1 at 3.35 Å)", "Sc3": "2 Al at 2.87 Å, 2 Cu at 2.90 Å and 9 Sc at 3.24 to 3.34 Å", "Cu": "8 Sc at 2.86 to 2.93 Å and 5 Al (1 at 3.31 and 4 at 3.34 Å)", "Al": "8 Sc (2 at 2.87, 2 at 2.89 and 4 at 2.90 Å) and 5 Cu (1 at 3.31 and 4 at 3.34 Å)"}, "lowest_mixture_of_other_formulas": [{"formula": "Sc2Al", "space_group": "P6_3/mmc", "share_of_atoms": 0.6, "formation_energy_eV_per_atom": -0.376, "structure_is_from": "the Materials Project"}, {"formula": "ScCu", "space_group": "Pm-3m", "share_of_atoms": 0.4, "formation_energy_eV_per_atom": -0.27, "structure_is_from": "the Materials Project"}], "energy_above_that_mixture_meV_per_atom": 74}, "notes_on_the_results": {"notes": ["The magnetic order is undecided, since the lowest states are too close to rank with confidence."]}, "run_times": {"relaxation_and_ground_state": ["The learned potential PET-MAD, first guess at the structure, which DFT may not use (10 atoms): 11 s on 4 vCPUs (AMD EPYC).", "r²SCAN single point, 2 runs (10 atoms): 14 s (48 k-points, spin-polarised) and 16 s (280 k-points, light settings) on 4 vCPUs (AMD EPYC).", "r²SCAN single point, 23 runs (spin-polarised): from 10 s (10 atoms, 280 k-points, light settings) to 85 s (40 atoms, 140 k-points) on 16 vCPUs (AMD EPYC), summing to 13 min.", "r²SCAN relaxation, 4 runs (spin-polarised): from 28 s (10 atoms, 196 k-points, 6 steps) to 1.8 min (40 atoms, 60 k-points, 7 steps) on 16 vCPUs (AMD EPYC), summing to 3.6 min.", "r²SCAN single point, 3 runs (spin-polarised, light settings): from 31 s (10 atoms, 280 k-points) to 82 s (20 atoms, 135 k-points) on 16 vCPUs (AMD EPYC), summing to 2.6 min.", "r²SCAN single point with band energies (10 atoms, 560 k-points, bands at 214 k-points, spin-polarised): 28 s on 16 vCPUs (AMD EPYC).", "Together these used 5.2 vCPU-hours."]}}